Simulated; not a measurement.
{"formula": "SrMnInCl5", "space_group": "C2/c", "property": "magnetocrystalline anisotropy and orbital moments", "method": {"name": "r²SCAN with spin–orbit coupling, in the projected form, by second variation", "program": "dft", "known_error": "On insulators with first-row d³ or high-spin d⁵ ions in our tests, it missed the measured anisotropy by up to 0.35 meV per magnetic atom. On eight of those in the DFT code, second variation missed by up to 0.13 meV, which was half of that crystal's measured value, and gave the wrong sign for one with a tiny anisotropy. r²SCAN has no unique form for spins that can tilt. On 60 random magnets with small cells, in the DFT code but with older PAW data and coarser k-meshes, the spin–orbit part in its multicollinear form, which we trust less, differed from the projected form's by a median of 21%, and had the other sign for 6. In the projected form, second variation came within 10% of self-consistent runs for 56 of the 58 of those that had both."}, "notes": ["These values belong to the calculated collinear order, which may well not be the real one, and another order would have others.", "The anisotropy is for 0 K, and includes the dipolar energy. We haven't tested the orbital moments against measurements.", "An element's sites are numbered as they come in the structure.", "The remaining notes are on the crystal's structure and ground state.", "In our tests on five chlorides and bromides, the gap in r²SCAN with a U was up to 1.5 eV too narrow.", "r²SCAN+U+rVV10 can choose the wrong magnetic order, or give one to a crystal that really has none."], "caution": "Some of these results are doubtful; see the notes after them.", "structure": {"cell": {"a": 8.913, "b": 12.286, "c": 9.784, "beta": 111.84}, "sites": [["Sr", "4a", 0, 0, 0], ["Mn", "4e", 0, 0.3208, 0.25], ["In", "4e", 0, 0.6551, 0.25], ["Cl", "4e", 0, 0.8898, 0.25], ["Cl", "8f", 0.1332, 0.2073, 0.1334], ["Cl", "8f", 0.1741, 0.4259, 0.4501]], "relaxed_in": "r²SCAN+U+rVV10 (U = 1.7 eV on Mn)", "starting_structure": "a calculated one from the Alexandria database"}, "values": {"anisotropy_constant_MJ_per_m3": 0.015, "anisotropy_energy_meV_per_magnetic_atom": 0.023, "easy_axis": "[1 0 −0.14]", "hard_axis": "[0.54 0 1]", "direction_is_clear_of_the_known_error": false, "orbital_moments_μB": {"spins along [1 0 −0.14]": {"Mn": 0.005}, "spins along b": {"Mn": 0.004}}}, "ground_state": {"method": "r²SCAN+U+rVV10", "program": "dft", "energy_above_hull_meV_per_atom": 97, "magnetic_order": "antiferromagnetic", "kind_of_order_is_decided_in_this_method": false}, "notes_on_the_results": {"notes": ["In the calculated order, spins are opposed in all of the Mn–Mn pairs at 5.53 Å and in all at 6.58 Å. The real crystal's pattern can be another.", "Spin–orbit coupling is added to the collinear state by second variation. In r²SCAN the spin moments within atomic spheres are Mn ±4.31, Cl2 ±0.04, Cl3 ±0.04 μB. This calculation leaves out the U, so its moments and gap differ from the ground state's. Without spin–orbit coupling, and on a rough k-mesh, the gap is about 3.8 eV.", "The easiest direction comes out as [1 0 −0.14]. Spins along b cost 0.0231 meV per magnetic atom more, and along [0.54 0 1], the hardest, 0.0538. The barrier between the first two is K = 0.0149 MJ/m³, to within about 0.0010 from the k-points and their smearing. K is less than semilocal functionals usually miss by in an insulator, so which direction is easier isn't settled.", "In meV per magnetic atom, the energy along b less that along [1 0 −0.14] is made of +0.0243 from spin–orbit coupling in second variation and −0.0012 from the dipolar fields between the atoms (without a sample's shape). Half the change in each element's spin–orbit energy is Sr +0.0013, Mn +0.0135, In +0.0025, Cl +0.0069. That splits what two elements cause together equally between them, and would add up to the first part if second order were exact.", "Orbital moments are means over a site's atoms, projected on orthogonalised (Löwdin) atomic orbitals, in second variation, and positive where parallel to the atom's spin.", "The dipolar part is summed over the spin density of the run without spin–orbit coupling. It leaves out each atom's field on itself, taking an atom to be all the points that lie nearest to it. With touching spheres as the atoms, it would be −0.0001 meV per magnetic atom, in place of −0.0012.", "In its projected form, r²SCAN sees the spin density only along the direction that is being tested, so a tilt of the spins away from that direction has no exchange field.", "The finest k-mesh has 216 points, with a smearing of 0.05 eV. The directions are compared by their free energies at that smearing. The PAW data and the cutoff, of 528 eV, are the defaults of the DFT code.", "The remaining notes are on the crystal's structure and ground state.", "The magnetic order is undecided, since the lowest states are too close to rank with confidence.", "The gap depends on the order: in r²SCAN+U+rVV10 and on the same k-points, another state, with a net moment of 5.0 μB per formula unit, has a gap that is 0.06 eV narrower."]}, "run_times": {"this_property": ["r²SCAN single point (16 atoms, 3×3×3 k-mesh, spin-polarised): 50 s on 4 vCPUs (Intel Xeon).", "NumPy and SciPy, dipolar sum over the spin density: 24 s on 4 vCPUs (Intel Xeon).", "r²SCAN single point with force-theorem magnetic anisotropy, continued from the converged state (16 atoms, 3×3×3 k-mesh, 6×6×6 k-mesh for the non-self-consistent bands, spin-polarised): 4.8 min on 4 vCPUs (Intel Xeon).", "Together these used 24 vCPU-minutes."]}}